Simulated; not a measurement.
{"formula": "LiCeCl5", "space_group": "C2/c", "property": "orbital make-up of the electronic states", "method": {"name": "r²SCAN+rVV10, with Löwdin's projections of the states", "program": "our DFT code", "known_error": "In our tests on 61 crystals, our DFT code and VASP agreed within 0.05 eV on a centre and 1 point on a share nine times in ten, but another choice of orbitals often changes a share by 10 to 60% of itself, and typically moves a centre by 0.1 eV, or by 0.3 for an early metal's d and 0.7 for a metal's p."}, "notes": ["Our DFT code projects the states on free atoms' orbitals, made orthogonal by Löwdin's method, and our own script averages over energy, so counts and shares are approximate.", "A shell's centre is the mean energy of the middle 80% of its filled states, over all its element's atoms, and its marks are the means around their 10% and 90% points. Its count includes its share of the bonds, so a formally empty shell has one too.", "Energies are from the valence-band top, and states are counted down to −12 eV, or −17 for Ce 5d and Cl 3p. A shell may have gaps between its marks, so its centre is a mean and needn't be a level. Weight in a distant band can pull a mark far out, and the centre too.", "The shares of the highest filled and the lowest empty state are means over any states that are degenerate with them. Those within 0.3 eV can differ, since a flatter band nearby can outweigh that state.", "The rest of the states lies in shells that aren't named, such as most elements' outer s, or in no orbital, as between the atoms. Most metals' empty p shells aren't projected on, so their neighbours' counts and shares take in part of that weight.", "The d shell of Ce is wide enough to take in part of the neighbours' states, so its weight in the filled states can be too high.", "These states are calculated without spin–orbit coupling, which would split Ce 4f.", "The remaining notes are on the crystal's structure and ground state.", "The gap of a halide in r²SCAN+rVV10 is typically 25 to 35% too narrow, by our tests."], "structure": {"cell": {"a": 10.239, "b": 8.859, "c": 10.141, "beta": 117.9}, "sites": [["Li", "4e", 0, 0.1506, 0.25], ["Ce", "4c", 0.25, 0.25, 0], ["Cl", "4e", 0, 0.6747, 0.25], ["Cl", "8f", 0.1203, 0.3163, 0.1585], ["Cl", "8f", 0.1665, 0.0295, 0.4737]], "relaxed_in": "r²SCAN+rVV10", "starting_structure": "a calculated one from the Alexandria database"}, "values": {"filled_shells": {"Ce 5d": {"electrons_per_atom": 1.9, "centre_eV": null, "lower_mark_eV": null, "upper_mark_eV": -1.0}, "Ce 4f": {"electrons_per_atom": 1.0, "centre_eV": -0.73, "lower_mark_eV": -1.5, "upper_mark_eV": -0.3}, "Cl 3p": {"electrons_per_atom": 5.4, "centre_eV": -1.08, "lower_mark_eV": -2.2, "upper_mark_eV": -0.2}}, "shares_within_0.3_eV_of_the_valence_band_top_percent": {"Cl 3p": 96, "Ce 4f": 3, "Ce 5d": 1, "the rest": 1}, "shares_within_0.3_eV_of_the_conduction_band_bottom_percent": {"Ce 4f": 96, "Cl 3p": 4}, "shares_of_the_highest_filled_state_percent": {"Cl 3p": 99, "Ce 5d": 1}, "shares_of_the_lowest_empty_state_percent": {"Ce 4f": 100}}, "ground_state": {"method": "r²SCAN+rVV10", "program": "our DFT code", "energy_above_hull_meV_per_atom": 73, "magnetic_order": "none"}, "notes_on_the_results": {"notes": ["Part of Ce 5d lies far down, among the s bands, which pull its lower mark down to −13.4 eV, and can pull its centre too, which comes out at −3.52 eV, so neither is given as a value."]}, "run_times": {"this_property": ["Our DFT code, r²SCAN+rVV10 single point with density of states (14 atoms, 4×4×4 k-mesh, 9×9×9 k-mesh for the density of states): 43 s on 16 vCPUs (AMD EPYC)."]}}